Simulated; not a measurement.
{"formula": "GdCu2Si2", "space_group": "I4/mmm", "property": "orbital make-up of the electronic states", "method": {"name": "r²SCAN, with Löwdin's projections of the states", "program": "our DFT code", "known_error": "In our tests on 61 crystals, our DFT code and VASP agreed within 0.05 eV on a centre and 1 point on a share nine times in ten, but another choice of orbitals often changes a share by 10 to 60% of itself, and typically moves a centre by 0.1 eV, or by 0.3 for an early metal's d and 0.7 for a metal's p."}, "notes": ["Our DFT code projects the states on free atoms' orbitals, made orthogonal by Löwdin's method, and our own script averages over energy, so counts and shares are approximate.", "A shell's centre is the mean energy of the middle 80% of its filled states, over all its element's atoms, and its marks are the means around their 10% and 90% points. Its count includes its share of the bonds, so a formally empty shell has one too.", "r²SCAN puts Gd's filled 4f states about 3 eV too high, and its empty ones too low.", "Energies are from the Fermi level, and states are counted down to −12 eV, or −17 for Gd 5d and Si 3p. A shell may have gaps between its marks, so its centre is a mean and needn't be a level. Weight in a distant band can pull a mark far out, and the centre too.", "Densities of states are of both spins, and are converged to about 5%, except beside narrow peaks and in dips. Those at the Fermi level are averaged over about 0.1 eV, so beside a steep edge they take in its tail.", "The rest of the states lies in shells that aren't named, such as most elements' outer s, or in no orbital, as between the atoms. Most metals' empty p shells aren't projected on, so their neighbours' counts and shares take in part of that weight.", "The d shell of Gd is wide enough to take in part of the neighbours' states, so its weight in the filled states and at the Fermi level can be too high.", "These states are calculated without spin–orbit coupling, which would split Gd 4f.", "The remaining notes are on the crystal's structure and ground state.", "r²SCAN can choose the wrong magnetic order in a metal."], "structure": {"cell": {"a": 3.991, "c": 9.901}, "sites": [["Gd", "2a", 0, 0, 0], ["Cu", "4d", 0, 0.5, 0.25], ["Si", "4e", 0, 0, 0.3807]], "relaxed_in": "r²SCAN", "starting_structure": "a calculated one from the Materials Project"}, "values": {"filled_shells": {"Gd 5d": {"electrons_per_atom": 2.4, "centre_eV": -3.01, "lower_mark_eV": -8.4, "upper_mark_eV": -0.6}, "Gd 4f": {"electrons_per_atom": 7.0, "centre_eV": -5.19, "lower_mark_eV": -5.3, "upper_mark_eV": -5.1}, "Cu 3d": {"electrons_per_atom": 9.7, "centre_eV": -3.84, "lower_mark_eV": -4.9, "upper_mark_eV": -2.5}, "Si 3p": {"electrons_per_atom": 3.2, "centre_eV": -3.6, "lower_mark_eV": -6.8, "upper_mark_eV": -1.0}}, "states_at_the_fermi_level_per_eV_per_atom": 0.24, "mean_states_per_eV_per_atom_in_ranges_from_the_fermi_level": {"−1.5 to 0 eV": 0.38, "−0.3 to 0 eV": 0.26, "0 to 0.3 eV": 0.21, "0 to 1.5 eV": 0.28}, "shares_at_the_fermi_level_percent": {"Si 3p": 39, "Gd 5d": 31, "Cu 3d": 14, "Gd 4f": 3, "the rest": 13}, "states_at_the_fermi_level_per_eV_per_atom_of_its_element": {"Gd 5d": 0.36, "Gd 4f": 0.038, "Cu 3d": 0.083, "Si 3p": 0.23}}, "ground_state": {"method": "r²SCAN", "program": "our DFT code", "energy_above_hull_meV_per_atom": 0, "magnetic_order": "antiferromagnetic"}, "notes_on_the_results": {"notes": ["Within 1.5 eV of the Fermi level the density of states, per eV and atom and averaged over about 0.1 eV, is highest (0.69) at −1.45 eV. It stays above half of that from −2.88 to −0.83 eV, which reaches beyond those 1.5 eV. Within 1.5 eV of the Fermi level it is lowest (0.16) at +0.45 eV."]}, "run_times": {"this_property": ["Our DFT code, r²SCAN single point with density of states (10 atoms, 500 k-points, 2,916-point k-mesh for the density of states, spin-polarised): 82 s on 16 vCPUs (AMD EPYC)."]}}